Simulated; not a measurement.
{"formula": "K6NbAs3O", "space_group": "P2_13", "property": "vacancy", "of": {"defect": "O vacancy", "charge": 0}, "method": {"name": "r²SCAN+rVV10 supercell, relaxed in a fixed cell", "program": "dft", "known_error": "In 25 pure metals the vacancy's energy was 0.3 eV from the measured one on average and up to 1.1 eV off, and O's in twelve oxides 0.8 eV and up to 1.9; no alloy or metallic compound was checked, and of magnetic compounds only two oxides, whose O vacancies were 0.3 and 0.9 eV too high."}, "notes": ["It is in a supercell of 88 atoms that repeats every 15.5 Å.", "In the compound the chemical potential of O is at most its element's, and wherever it is lower, the vacancy costs less by as much.", "Only the neutral defect was calculated, though in a crystal with a gap a charged one may cost less.", "The remaining notes are on the crystal's structure and ground state.", "The gap in r²SCAN+rVV10 is typically 20 to 30% too narrow, by our tests."], "structure": {"cell": {"a": 10.971}, "sites": [["K", "4a", 0.0646, 0.0646, 0.0646], ["K", "4a", 0.3867, 0.3867, 0.3867], ["K", "4a", 0.5977, 0.5977, 0.5977], ["K", "12b", 0.0332, 0.2859, 0.3817], ["Nb", "4a", 0.8221, 0.8221, 0.8221], ["As", "12b", 0.053, 0.2708, 0.8622], ["O", "4a", 0.9182, 0.9182, 0.9182]], "relaxed_in": "r²SCAN+rVV10", "starting_structure": "a measured one from the Crystallography Open Database"}, "values": {"formation_energy_with_its_atom_put_in_its_element_eV": 5.66, "the_same_with_no_atom_moved_eV": 6.29, "element_as": "O₂ molecules", "change_of_net_moment_muB": 0.0}, "ground_state": {"method": "r²SCAN+rVV10", "program": "dft", "energy_above_hull_meV_per_atom": 0, "magnetic_order": "none"}, "notes_on_the_results": {"notes": ["Relaxing moves the nearest atom, Nb, by 0.56 Å outwards. One further K atom moves by 1.0 Å.", "The crystal's gap in r²SCAN+rVV10 is 1.47 eV, and the vacancy leaves 2.0 electrons in it, about 0.7 eV above the valence band.", "A learned potential (PET-OMat) gave DFT its first guess, and found no other low minimum by pushing the atoms around this vacancy. From the undistorted crystal, DFT reached the same energy."]}, "run_times": {"this_property": ["The learned potential PET-OMat, relaxations of a supercell with a vacancy (87 atoms, 1 defect position): 54 s on 16 vCPUs (Intel Xeon).", "r²SCAN+rVV10 relaxation in a fixed cell, 3 runs (4 k-points): from 56 s (88 atoms, 5 steps) to 91 s (87 atoms, 8 steps) on 16 vCPUs (Intel Xeon), summing to 3.5 min.", "r²SCAN+rVV10 single point, 7 runs: from 22 s (87 atoms, 4 k-points) to 2.3 min (87 atoms, 4 k-points, spin-polarised) on 16 vCPUs, summing to 7.8 min.", "r²SCAN+rVV10 single point (44 atoms, 2×2×2 k-mesh): 58 s on 4 vCPUs (Intel Xeon).", "Together these used 3.3 vCPU-hours.", "Its runs, timed or not, include those on the perfect crystal, but not any shared ones behind its element's energy."]}}